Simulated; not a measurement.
{"formula": "Ti4TaPd3", "space_group": "Pmmm", "property": "magnetocrystalline anisotropy and orbital moments", "method": {"name": "r²SCAN with spin–orbit coupling, in the projected form, by second variation, summed by tetrahedra", "program": "dft", "known_error": "On 20 ferromagnetic metals in our tests, given their measured structures and orders, it had the measured easy direction for 16 and the anisotropy constant within a factor of two for 10, but another order can reverse its sign. r²SCAN has no unique form for spins that can tilt. On 60 random magnets with small cells, in the DFT code but with smearing, older PAW data and coarser k-meshes, the spin–orbit part in its multicollinear form, which we trust less, differed from the projected form's by a median of 21%, and had the other sign for 6. In the projected form, second variation came within 10% of self-consistent runs for 56 of the 58 of those that had both."}, "notes": ["These values belong to the calculated collinear order, which may well not be the real one, and another order would have others.", "With so heavy an element, second variation can be a third off a self-consistent result.", "The remaining notes are on the crystal's structure and ground state.", "r²SCAN can give a metal moments that are too large, or that the real one lacks, and can choose the wrong order."], "caution": "The crystal's structure or ground state is in some doubt; see the notes after the results.", "values": {"anisotropy_constant_MJ_per_m3": 0.018, "anisotropy_energy_meV_per_magnetic_atom": 0.0072, "easy_axis": "a", "hard_axis": "b", "direction_is_clear_of_the_k_point_error": false, "orbital_moments_μB": {"spins along a": {"Ti2": 0.001}, "spins along c": {"Ti2": 0.006}}}, "structure": {"cell": {"a": 2.993, "b": 3.537, "c": 12.109}, "sites": [["Ti", "2q", 0, 0, 0.1318], ["Ti", "2q", 0, 0, 0.3817], ["Ta", "1f", 0.5, 0.5, 0], ["Pd", "1h", 0.5, 0.5, 0.5], ["Pd", "2t", 0.5, 0.5, 0.2601]], "relaxed_in": "r²SCAN", "starting_structure": "a calculated one from the Alexandria database"}, "ground_state": {"method": "r²SCAN", "program": "dft", "energy_above_hull_meV_per_atom": 55, "magnetic_order": "antiferromagnetic"}, "notes_on_the_results": {"notes": ["In the calculated order, spins are parallel out to 2.99 Å, and opposed in all of the Ti2–Ti2 pairs at 3.54 Å and in none at 4.14 Å. An element's sites are numbered as they come in the structure. The real crystal's pattern can be another.", "Spin–orbit coupling is added to the collinear state by second variation. In r²SCAN the spin moments within atomic spheres are Ti1 ±0.04, Ti2 ±0.69 μB.", "The easiest direction comes out as a. Spins along c cost 0.0072 meV per magnetic atom more, and along b, the hardest, 0.0382. The barrier between the first two is K = 0.0180 MJ/m³, to within about 0.0240 from the k-points and how they are summed. K is too near its error, so which direction is easier isn't settled.", "In meV per magnetic atom, the energy along c less that along a is made of +0.0183 from spin–orbit coupling in second variation with smearing, −0.0123 from removing the smearing and +0.0011 from the dipolar fields between the atoms (without a sample's shape). Half the change in each element's spin–orbit energy is Ti +0.0063, Ta +0.0077, Pd +0.0099. That splits what two elements cause together equally between them, and would add up to the first part if second order were exact. The shares leave out what removing the smearing adds, so they are at best a rough guide to which element causes the anisotropy.", "Orbital moments are means over a site's atoms, projected on orthogonalised (Löwdin) atomic orbitals, in second variation, and positive where parallel to the atom's spin.", "The dipolar part is summed over the spin density of the run without spin–orbit coupling. It leaves out each atom's field on itself, taking an atom to be all the points that lie nearest to it. With touching spheres as the atoms, it would be +0.0012 meV per magnetic atom, in place of +0.0011.", "In its projected form, r²SCAN sees the spin density only along the direction that is being tested, so a tilt of the spins away from that direction has no exchange field.", "The finest k-mesh has 1,536 points. The directions' energies are summed on it by tetrahedra, which have no smearing but converge more slowly with the k-mesh. The density, the spin and orbital moments and the elements' shares have a Gaussian smearing of 0.1 eV. The PAW data and the cutoff, of 429 eV, are the defaults of the DFT code.", "The anisotropy is for 0 K, and includes the dipolar energy. We haven't tested the orbital moments against measurements. The anisotropy belongs to the distorted crystal, and can be quite different in space group P4/mmm, with which the relaxation began.", "The remaining notes are on the crystal's structure and ground state.", "The crystal's relaxation began in space group P4/mmm with 8 atoms in the primitive cell, and didn't keep that symmetry.", "The pattern of the opposed spins is in doubt, since the order that was lowest in rougher runs seems to lack a change of structure by which the ground state gained."]}, "run_times": {"this_property": ["r²SCAN single point (16 atoms, 192 k-points, spin-polarised): 81 s on 8 vCPUs (Intel Xeon).", "NumPy and SciPy, dipolar sum over the spin density: 13 s on 8 vCPUs (Intel Xeon).", "r²SCAN single point with force-theorem magnetic anisotropy, continued from the converged state (16 atoms, 192 k-points, 1,536-point k-mesh for the non-self-consistent bands, spin-polarised): 15 min on 8 vCPUs (Intel Xeon).", "Together these used 2.2 vCPU-hours."]}}